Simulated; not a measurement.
{"formula": "Mg5Sn2", "space_group": "Cmcm", "property": "plasma frequency and Fermi velocity", "method": {"name": "r²SCAN", "program": "The DFT code and BoltzTraP2 26.3.1", "known_error": "In our tests on 28 metals, its plasma frequencies missed the measured ones by 13% in the median and were mostly too high, most of all in the magnets Fe and FeSn, at 1.7 and 2.6 times the measured."}, "notes": ["BoltzTraP2 interpolated the bands from 872 irreducible k-points. The sums over the Fermi surface are at 300 K, without spin–orbit coupling. The plasma frequency is Drude's, unscreened. All electrons are taken to have one mean free path λ, which isn't calculated. Correlations that make electrons heavier are left out."], "structure": {"cell": {"a": 4.418, "b": 34.01, "c": 4.428}, "sites": [["Mg", "4c", 0, 0.0341, 0.25], ["Mg", "4c", 0, 0.25, 0.25], ["Mg", "4c", 0, 0.4645, 0.25], ["Mg", "4c", 0, 0.677, 0.25], ["Mg", "4c", 0, 0.8922, 0.25], ["Sn", "4c", 0, 0.5927, 0.25], ["Sn", "4c", 0, 0.807, 0.25]], "relaxed_in": "r²SCAN", "starting_structure": "a calculated one from the Alexandria database"}, "values": {"plasma_frequency_eV": 4.26, "rms_fermi_velocity_1e5_m_per_s": 6.9, "resistivity_times_mean_free_path_1e-16_ohm_m2": 19.8, "lowest_plasma_frequency_eV": 2.56, "highest_plasma_frequency_eV": 5.0, "resistivity_times_mean_free_path_along_best_axis_1e-16_ohm_m2": 14.9, "resistivity_times_mean_free_path_along_worst_axis_1e-16_ohm_m2": 47.8}, "ground_state": {"method": "r²SCAN", "program": "dft", "energy_above_hull_meV_per_atom": 85, "magnetic_order": "none"}, "notes_on_the_results": {"notes": ["The plasma frequency is 5.00 eV along c, 4.78 along a and 2.56 along b, with a root mean square of 4.26. On their own k-mesh, these sums have 0.35 states per eV and atom at the Fermi level.", "The resistivity times λ is 14.9 × 10⁻¹⁶ Ω m² along c, 15.7 along a and 47.8 along b, with a harmonic mean of 19.8."]}, "run_times": {"this_property": ["r²SCAN single point with band energies, 7 runs (14 atoms, 140 k-points): from 18 s (bands at 144 k-points) to 61 s (bands at 872 k-points) on 16 vCPUs (Intel Xeon), summing to 3.6 min.", "BoltzTraP2, band interpolation and Boltzmann transport, 4 runs (14 atoms, 11 bands): from 6 s (85 irreducible k-points) to 11 s (872 irreducible k-points) on 4 vCPUs (Intel Xeon), summing to 33 s.", "Together these used 60 vCPU-minutes."]}}